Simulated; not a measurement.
{"material": "amorphous SiO₂/largely crystalline HfO₂ with an oxide layer of 75% Ti and 25% V", "family": "dipole layers between amorphous silica and largely crystalline hafnia", "design": {"dopant": "V", "codopant": "Ti", "share": 75}, "added_cations_1e14_per_cm2": {"Ti": 5.44, "V": 1.81}, "method": "Learned potentials made this structure. NEP89 quenched the two films, and PET-MAD relaxed them, and then, with every mass set to 25 u, melted the middle of the stack at 5000 K, held it at 3200 K for 4.5 ps, cooled it to 1400 K in 9 ps and then to 100 K, and relaxed it. r²SCAN at 500 eV (PAW, Γ point, dipole correction) then relaxed it for up to 12 steps, towards 0.12 eV/Å. Atoms tagged 0 stayed where the potentials put them, and those tagged 2 moved as one body. The undoped stacks' and crystalline oxides' values were calculated beforehand in the DFT code, with the same PAW files. A threshold shift is the vacuum step of a blank, which is the same stack with a layer of HfO₂, less this stack's.", "check_against_measurements": "This method missed its check: for six elements, differences between mean shifts were 0.32 V off, where 0.25 was allowed and predicting no change gives 0.44. That supports a large change's direction, and not its size. The other quantities are unchecked. Measured with Ti alone, in other stacks: about +0.25 V for 1 nm of its oxide (Maeng et al., Applied Physics Letters 96, 082905, 2010). No measured shift was compared for V.", "limits": "There is no silicon channel, gate metal or fixed charge, and the layer was put at the interface by hand. The potentials have no explicit long-range electrostatics. PET-MAD's energies favour large dipoles more than r²SCAN's do, so it probably exaggerates differences between layers. The slab's free faces can set its gap. The melt's height is fixed by an assumed volume for each oxide, which the added thickness mostly repeats.", "note": "This is one small glass. Its step scatters from glass to glass by 0.6 to 1.2 V, depending on the layer, so only the mean of many is a prediction. A state's shares are as the DFT code divides it among the atoms, and another division would give other shares.", "zero_of_the_shifts": "The blank only adds HfO₂ to HfO₂, which should shift nothing, yet its vacuum step lies 0.26 ± 0.05 V from that of the stack with no layer, for an unknown cause. So the zero of these shifts is unsure by about that much, and those from the blank were mostly more negative than the measured ones. This layer's mean shift is negative from the blank and positive from the stack with no layer, so the calculation doesn't show which way it moves a threshold.", "threshold_shift_of_all_cells_V": {"mean": -0.18, "standard_error": 0.066, "cells": 126, "mean_from_the_stack_with_no_layer": 0.095}, "r2SCAN": {"vacuum_step_hafnia_less_silica_eV": -2.3, "slab_gap_eV": 2.524, "highest_filled_state_shares": {"O": 0.96, "Si": 0.04, "Hf": 0.0, "Ti": 0.0, "V": 0.0}, "lowest_empty_state_shares": {"O": 0.27, "Si": 0.0, "Hf": 0.02, "Ti": 0.12, "V": 0.59}, "threshold_shift_V": 1.552, "largest_force_left_eV_per_angstrom": 0.117, "dopants": {"Ti": {"effective_coordination_number": 4.05, "oxygen_bond_angstrom": 1.856, "share_of_its_oxygens_on_Si": 0.24, "share_of_its_oxygens_on_Hf": 0.6}, "V": {"effective_coordination_number": 3.82, "oxygen_bond_angstrom": 1.705, "share_of_its_oxygens_on_Si": 0.12, "share_of_its_oxygens_on_Hf": 0.38}}, "Si_O_Si_bridges": 43, "oxygens_on_one_Si": 10, "O_O_bonds": 0}, "structure_from_the_learned_potentials": {"cell_angstrom": [10.5, 10.5, 29.0], "elements": "O Si Si O Si Si O O O O O O O O Si Si O Si O O Si O Si O O O O O O O O O Si Si Si Si O Si O O O O O O O O O Si Si Si O O Si O Si Si Si O O Si O Si O O O O O O O O Si O O O O Hf O Hf Hf O O Hf O O Hf O O O O O O O O O Hf O O O O Hf Hf O Hf Hf Hf O O Hf O Hf O O Hf Hf Hf O Hf O Hf Hf O Hf O O O O O O O O O O O O Hf O O Hf O O Hf Hf O O O Ti O V O Ti O Ti O O Ti O O O O Ti O O O O V O Ti O O", "tags": "0011110101001001111010101000011110000011100111111000010001011110000010012121122121112112222211121212122112222122222112121111111221211112222112121111111111111111111111111", "positions_angstrom": [[3.792, 8.636, 7.575], [7.759, 6.128, 5.842], [8.545, 1.024, 8.531], [2.947, 4.619, 17.681], [10.256, 8.873, 8.69], [1.804, 9.748, 10.957], [2.529, 9.743, 5.646], [4.169, 5.277, 9.837], [0.84, 8.974, 7.449], [9.643, 7.383, 8.845], [9.82, 1.981, 7.977], [0.315, 0.647, 5.957], [0.572, 9.253, 10.038], [5.934, 2.507, 5.551], [5.158, 8.145, 8.316], [5.676, 0.491, 12.043], [8.002, 3.4, 11.651], [3.107, 1.326, 8.985], [4.386, 1.08, 12.816], [5.305, 6.587, 7.934], [9.112, 0.524, 16.354], [7.894, 6.068, 7.453], [4.874, 5.45, 11.312], [7.062, 10.428, 5.506], [6.351, 3.349, 9.615], [6.581, 5.103, 5.394], [7.075, 1.338, 7.703], [5.059, 8.904, 5.268], [7.426, 7.683, 5.433], [5.167, 8.39, 9.87], [2.945, 8.649, 11.198], [5.575, 1.045, 10.543], [7.401, 4.291, 10.454], [0.003, 4.905, 5.98], [1.467, 10.311, 6.73], [2.9, 5.617, 5.775], [6.392, 8.9, 7.573], [5.436, 4.038, 5.859], [4.448, 4.381, 12.487], [4.594, 6.885, 11.975], [8.314, 1.36, 10.062], [0.161, 3.307, 5.827], [8.515, 2.015, 5.654], [6.147, 8.213, 15.538], [1.198, 10.066, 12.458], [3.586, 2.725, 9.782], [6.48, 5.449, 11.066], [8.28, 1.815, 11.61], [5.186, 2.239, 9.532], [7.073, 1.446, 6.085], [10.377, 5.223, 7.579], [4.625, 1.343, 8.283], [3.629, 8.592, 5.939], [8.63, 4.903, 9.604], [6.535, 8.962, 5.934], [9.963, 1.967, 6.357], [4.356, 5.309, 8.198], [4.364, 2.902, 14.835], [9.2, 5.596, 5.259], [4.493, 4.368, 14.133], [2.562, 0.472, 10.248], [4.519, 8.358, 11.353], [9.069, 9.978, 8.4], [1.372, 5.433, 5.307], [4.016, 4.548, 5.188], [2.956, 5.472, 7.4], [5.168, 4.098, 7.474], [2.117, 0.875, 7.804], [9.706, 1.494, 12.276], [3.246, 7.139, 5.367], [9.157, 5.873, 8.432], [7.169, 0.988, 12.461], [4.334, 7.484, 23.812], [8.367, 1.947, 16.56], [0.836, 10.299, 23.768], [6.096, 0.099, 19.703], [4.392, 9.219, 20.191], [0.836, 3.679, 22.278], [4.336, 8.93, 22.29], [10.383, 6.42, 18.426], [6.088, 5.094, 21.796], [2.638, 5.192, 19.687], [4.415, 6.368, 20.011], [2.639, 9.541, 18.272], [4.335, 3.678, 22.28], [5.868, 9.287, 18.141], [4.38, 1.309, 20.053], [6.088, 10.344, 21.806], [0.835, 5.044, 23.752], [7.833, 10.298, 23.767], [7.838, 5.045, 23.753], [2.586, 5.092, 21.797], [7.81, 3.908, 20.099], [7.661, 9.236, 20.127], [2.521, 0.34, 19.837], [7.833, 2.24, 23.808], [7.927, 6.497, 19.658], [7.833, 7.485, 23.811], [5.97, 6.817, 18.15], [6.084, 6.34, 23.382], [7.663, 8.109, 18.3], [4.333, 2.238, 23.811], [0.836, 8.932, 22.293], [7.621, 2.744, 18.183], [7.15, 6.502, 15.031], [2.586, 2.564, 21.995], [9.586, 7.818, 22.001], [7.835, 8.931, 22.291], [9.584, 10.344, 21.811], [6.154, 5.378, 19.612], [6.084, 7.817, 22.0], [2.585, 10.345, 21.808], [9.584, 6.339, 23.383], [9.584, 1.097, 23.392], [2.585, 6.34, 23.382], [0.915, 9.21, 20.13], [0.896, 8.182, 18.177], [0.835, 2.24, 23.807], [9.507, 5.148, 19.676], [6.085, 1.093, 23.389], [0.856, 4.296, 20.114], [9.741, 0.07, 19.686], [2.863, 1.747, 18.062], [5.764, 5.173, 14.69], [1.274, 8.958, 16.261], [5.885, 1.487, 18.104], [8.892, 9.298, 11.992], [9.584, 2.565, 21.997], [4.339, 10.296, 23.764], [7.933, 9.923, 16.78], [4.336, 5.044, 23.753], [2.313, 7.059, 19.075], [9.562, 8.909, 18.491], [8.752, 5.129, 15.177], [4.251, 7.864, 18.634], [9.586, 5.092, 21.795], [6.083, 2.565, 21.996], [7.834, 3.68, 22.278], [2.586, 7.818, 22.0], [4.214, 3.846, 20.068], [2.102, 0.303, 16.705], [2.585, 1.095, 23.39], [9.075, 4.263, 17.855], [0.835, 7.485, 23.812], [8.391, 7.006, 16.714], [1.657, 9.074, 14.308], [9.607, 0.269, 14.828], [2.668, 5.704, 16.324], [2.311, 0.484, 14.746], [9.9, 10.381, 13.056], [6.042, 0.538, 14.786], [9.622, 5.591, 16.6], [10.394, 8.325, 13.842], [3.49, 7.098, 16.751], [4.281, 1.103, 14.613], [9.957, 6.7, 11.612], [5.465, 9.385, 12.16], [10.461, 0.576, 17.342], [2.909, 8.098, 14.03], [6.026, 9.877, 16.143], [0.79, 1.27, 19.904], [0.984, 6.006, 16.169], [4.173, 10.488, 16.282], [8.027, 1.211, 19.466], [9.269, 7.688, 12.643], [5.934, 3.942, 18.173], [4.437, 2.56, 18.633], [3.157, 5.094, 14.783], [7.782, 7.046, 13.303]]}, "structure_after_r2SCAN": {"cell_angstrom": [10.5, 10.5, 29.0], "elements": "O Si Si O Si Si O O O O O O O O Si Si O Si O O Si O Si O O O O O O O O O Si Si Si Si O Si O O O O O O O O O Si Si Si O O Si O Si Si Si O O Si O Si O O O O O O O O Si O O O O Hf O Hf Hf O O Hf O O Hf O O O O O O O O O Hf O O O O Hf Hf O Hf Hf Hf O O Hf O Hf O O Hf Hf Hf O Hf O Hf Hf O Hf O O O O O O O O O O O O Hf O O Hf O O Hf Hf O O O Ti O V O Ti O Ti O O Ti O O O O Ti O O O O V O Ti O O", "tags": "0011110101001001111010101000011110000011100111111000010001011110000010012121122121112112222211121212122112222122222112121111111221211112222112121111111111111111111111111", "positions_angstrom": [[3.792, 8.636, 7.575], [7.759, 6.128, 5.842], [8.547, 1.024, 8.53], [3.121, 4.729, 17.802], [10.264, 8.877, 8.698], [1.812, 9.787, 10.961], [2.529, 9.743, 5.646], [4.186, 5.275, 9.847], [0.84, 8.974, 7.449], [9.655, 7.384, 8.855], [9.82, 1.981, 7.977], [0.315, 0.647, 5.957], [0.572, 9.282, 10.059], [5.934, 2.507, 5.551], [5.158, 8.145, 8.316], [5.691, 0.505, 12.038], [7.968, 3.407, 11.66], [3.108, 1.342, 8.972], [4.464, 1.112, 12.898], [5.305, 6.587, 7.934], [9.266, 0.636, 16.457], [7.894, 6.068, 7.453], [4.888, 5.476, 11.323], [7.062, 10.428, 5.506], [6.349, 3.365, 9.609], [6.581, 5.103, 5.394], [7.075, 1.338, 7.703], [5.059, 8.904, 5.268], [7.426, 7.683, 5.433], [5.166, 8.402, 9.869], [2.937, 8.672, 11.197], [5.55, 1.089, 10.56], [7.395, 4.307, 10.452], [0.003, 4.905, 5.98], [1.467, 10.311, 6.73], [2.9, 5.617, 5.775], [6.392, 8.9, 7.573], [5.436, 4.038, 5.859], [4.524, 4.431, 12.554], [4.577, 6.908, 11.971], [8.34, 1.364, 10.071], [0.161, 3.307, 5.827], [8.515, 2.015, 5.654], [6.307, 8.288, 15.68], [1.269, 10.156, 12.489], [3.576, 2.752, 9.752], [6.492, 5.479, 11.068], [8.285, 1.832, 11.609], [5.175, 2.265, 9.523], [7.073, 1.446, 6.085], [10.377, 5.223, 7.579], [4.625, 1.343, 8.283], [3.629, 8.592, 5.939], [8.635, 4.911, 9.616], [6.535, 8.962, 5.934], [9.963, 1.967, 6.357], [4.356, 5.309, 8.198], [4.552, 2.98, 14.898], [9.2, 5.596, 5.259], [4.634, 4.45, 14.193], [2.566, 0.511, 10.254], [4.512, 8.377, 11.343], [9.073, 9.978, 8.416], [1.372, 5.433, 5.307], [4.016, 4.548, 5.188], [2.956, 5.472, 7.4], [5.168, 4.098, 7.474], [2.117, 0.875, 7.804], [9.711, 1.574, 12.323], [3.246, 7.139, 5.367], [9.157, 5.873, 8.432], [7.192, 0.972, 12.448], [4.495, 7.686, 23.922], [8.528, 2.063, 16.672], [0.997, 10.501, 23.877], [6.258, 0.256, 19.799], [4.535, 9.398, 20.291], [0.997, 3.881, 22.387], [4.497, 9.132, 22.4], [10.551, 6.555, 18.532], [6.249, 5.296, 21.905], [2.797, 5.345, 19.796], [4.567, 6.534, 20.128], [2.799, 9.662, 18.361], [4.496, 3.88, 22.389], [6.02, 9.438, 18.246], [4.546, 1.484, 20.171], [6.248, 10.546, 21.915], [0.996, 5.246, 23.862], [7.994, 10.5, 23.876], [7.999, 5.247, 23.862], [2.747, 5.294, 21.906], [7.97, 4.066, 20.208], [7.807, 9.398, 20.23], [2.697, 0.48, 19.926], [7.994, 2.442, 23.918], [8.091, 6.648, 19.765], [7.994, 7.687, 23.92], [6.124, 6.965, 18.269], [6.245, 6.542, 23.492], [7.824, 8.253, 18.395], [4.494, 2.44, 23.92], [0.997, 9.134, 22.402], [7.784, 2.89, 18.287], [7.298, 6.563, 15.158], [2.747, 2.766, 22.105], [9.747, 8.02, 22.11], [7.996, 9.133, 22.401], [9.745, 10.546, 21.92], [6.308, 5.535, 19.722], [6.245, 8.019, 22.109], [2.746, 10.547, 21.918], [9.746, 6.541, 23.492], [9.745, 1.299, 23.501], [2.746, 6.542, 23.492], [1.088, 9.37, 20.226], [1.052, 8.318, 18.276], [0.996, 2.442, 23.916], [9.665, 5.306, 19.782], [6.246, 1.295, 23.499], [1.017, 4.464, 20.244], [9.916, 0.226, 19.77], [3.045, 1.85, 18.156], [5.912, 5.255, 14.735], [1.438, 9.073, 16.343], [6.043, 1.638, 18.215], [9.001, 9.382, 12.132], [9.745, 2.767, 22.106], [4.5, 10.498, 23.874], [8.093, 10.034, 16.886], [4.497, 5.246, 23.862], [2.465, 7.194, 19.174], [9.723, 9.02, 18.623], [8.896, 5.204, 15.304], [4.402, 8.013, 18.745], [9.747, 5.294, 21.904], [6.244, 2.767, 22.106], [7.995, 3.882, 22.387], [2.747, 8.02, 22.11], [4.383, 4.02, 20.177], [2.256, 0.41, 16.781], [2.746, 1.297, 23.5], [9.261, 4.381, 17.974], [0.996, 7.687, 23.921], [8.54, 7.092, 16.831], [1.794, 9.189, 14.368], [9.79, 0.362, 14.94], [2.845, 5.806, 16.439], [2.453, 0.586, 14.831], [10.0, 10.506, 13.128], [6.204, 0.608, 14.861], [9.794, 5.695, 16.702], [10.549, 8.366, 13.937], [3.654, 7.21, 16.856], [4.44, 1.182, 14.687], [10.047, 6.794, 11.681], [5.455, 9.407, 12.154], [10.609, 0.673, 17.466], [3.081, 8.253, 14.096], [6.17, 9.962, 16.229], [0.968, 1.414, 20.004], [1.156, 6.093, 16.278], [4.329, 10.587, 16.365], [8.2, 1.368, 19.567], [9.405, 7.758, 12.758], [6.107, 4.098, 18.279], [4.595, 2.711, 18.741], [3.323, 5.181, 14.899], [7.929, 7.124, 13.443]]}, "run_times": ["melt and quench of 2 cells with the learned potential PET-MAD, 64 runs (169 atoms): 1,965 to 6,290 s each on 4 vCPUs (AMD EPYC, Intel Xeon).", "r²SCAN relaxation, 128 runs (169 atoms): 113 to 1,026 s each on 16 vCPUs (AMD EPYC, Intel Xeon).", "HSE06 single point, 4 runs (169 atoms): 698 to 1,092 s each on 16 vCPUs (AMD EPYC, Intel Xeon)."]}